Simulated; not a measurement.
{"formula": "AgBSe2", "space_group": "C2/c", "property": "point defect", "of": {"defect": "Se vacancy"}, "method": {"name": "r²SCAN+rVV10 supercell at one k-point, searched from several starting structures in PBEsol, corrected for its size, and set against HSE06's band edges", "program": "VASP 6.6.1, with our DFT code for the band edges and the permittivity, and pydefect 0.10.1 for the correction", "known_error": "Seven anion vacancies' levels were 0.6 eV from measured ones on average; formation energies were 0.5 eV off for Schottky and Frenkel pairs, nearly all in halides, and a like calculation of neutral oxygen vacancies was 0.8 eV off."}, "notes": ["The remaining notes are on the crystal's structure and ground state.", "r²SCAN+rVV10 puts Cu's and Ag's filled d levels too high, so such a compound's gap is typically 0.6 to 1.1 eV too narrow, and can close."], "caution": "Some of these results are doubtful; see the notes after them.", "values": {"stable_charges": null, "transition_levels": null, "formation_energy_with_fermi_level_at_valence_band_top_eV": null, "formation_energy_with_fermi_level_in_mid_gap_eV": null}, "structure": {"cell": {"a": 8.264, "b": 8.425, "c": 5.49, "beta": 124.55}, "sites": [["Ag", "4e", 0, 0.0447, 0.25], ["B", "4e", 0, 0.492, 0.25], ["Se", "8f", 0.16, 0.3693, 0.6454]], "relaxed_in": "r²SCAN+rVV10", "starting_structure": "a calculated one from the Alexandria database"}, "ground_state": {"method": "r²SCAN+rVV10", "program": "our DFT code", "energy_above_hull_meV_per_atom": 86, "magnetic_order": "none"}, "notes_on_the_results": {"notes": ["By its imaginary polar vibration the perfect crystal would distort at 0 K, and these numbers are for the undistorted form.", "Charges from +2 to 0 were calculated, in a supercell of 48 atoms whose images lie 10.1 Å apart. There, at one mean-value k-point, away from Γ, VASP relaxed four defect structures with PBEsol, and then, with r²SCAN+rVV10, the best at each charge that the defect held. A relaxation stops, often at its first step in the second functional, once it is predicted to gain under 4 meV more in the first or 8 meV in the second, and that gain is counted. One that runs out of steps may have up to 50 meV left. The size correction (after Kumagai and Oba) uses a static permittivity taken as 10 to 52 by axis. In our DFT code's perturbation theory with r²SCAN a polar vibration is imaginary, at 49i cm⁻¹, so the crystal has no static permittivity of its own, and that vibration is taken as real and very soft.", "The band edges are HSE06's, by our DFT code, 1.9 eV apart. Aligned by the mean electrostatic potential, HSE06's valence-band top lies 0.33 eV below r²SCAN+rVV10's, and its conduction-band bottom 0.25 eV above r²SCAN+rVV10's, whose gap is 1.36 eV with the supercell's settings. Unless it is said below, a deep level stays put while those edges move, so its depth changes by that edge's shift.", "The defect's levels aren't settled, since at a charge of +2 and 0 the whole cell rearranged. Started from the same rearrangement, the perfect supercell falls by 2.62 eV in PBEsol, so at the search's rough settings the crystal itself isn't stable.", "These further numbers aren't settled. States at a charge of +2 and 0 aren't counted, since the whole cell rearranged. If they are counted, then by r²SCAN+rVV10's own states, at +2 and 0, (+2/0) lies 0.39 eV above the valence-band top. A rearranged cell's energy may include the 2.62 eV that the perfect supercell gains too. The formation energy in mid-gap is then 0.39 eV, under the conditions of growth that favour the defect most.", "The remaining notes are on the crystal's structure and ground state.", "The crystal's relaxation moved far from the starting structure.", "Another structure of this formula, one built by analogy with a form of CuBSe₂, in space group I-42d, lies 41 meV per atom below the crystal."]}, "run_times": {"this_property": ["Our DFT code, r²SCAN single point, 2 runs (8 atoms): 7 s (60 k-points) and 13 s (252 k-points) on 4 vCPUs (AMD EPYC).", "Our DFT code, r²SCAN single point with band energies, 3 runs (8 atoms, 60 k-points): from 6 s (bands at 10 k-points) to 18 s (bands at 131 k-points) on 4 vCPUs (AMD EPYC), summing to 35 s.", "Our DFT code, HSE06 single point with band energies (8 atoms, 100 k-points, bands at 5 k-points): 85 s on 16 vCPUs (Intel Xeon).", "Our DFT code, r²SCAN single point with band energies (8 atoms, 150 k-points, bands at 4 k-points): 15 s on 4 vCPUs (Intel Xeon).", "Our DFT code, r²SCAN DFPT Γ-point phonons, permittivity and Born charges with their ground state (8 atoms, 100 k-points, further k-points of its own for the field's response): 42 s on 16 vCPUs (Intel Xeon).", "pydefect, finite-size charge corrections, 2 runs: 3 to 4 s each on 4 vCPUs (Intel Xeon).", "Its runs, timed or not, include those on the perfect crystal, and any on an element, but not those behind its hull of competing phases."]}}